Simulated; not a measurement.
{"formula": "Na2Si2O5", "space_group": "P2_1/c", "property": "band gap", "method": {"name": "HSE06, without phonons or spin–orbit coupling, but for the values that name the coupling", "program": "dft"}, "notes": ["HSE06's band edges were sought on its k-mesh, at points where the ground state's bands lie at or near their edges, and where its own levels pointed to a narrower gap. So a place that symmetry doesn't fix is usually taken from those bands, and is only rough.", "Coordinates of k are in the reciprocal axes of the conventional cell.", "The remaining notes are on the crystal's structure and ground state.", "A real form can lie above another if it is made at high pressure or temperature. DFT can also misrank two forms, as r²SCAN puts rutile above anatase, and hcp Co above bcc."], "caution": "The crystal's structure or ground state is in some doubt; see the notes after the results.", "values": {"band_gap_eV": 6.33, "gap_type": "indirect", "valence_top_at": "near k = (0.4, 0, −0.57)", "conduction_bottom_at": "Γ", "least_direct_gap_eV": 6.43, "least_direct_gap_at": "Γ", "band_gap_with_spin_orbit_eV": 6.33}, "structure": {"cell": {"a": 4.825, "b": 11.996, "c": 9.633, "beta": 119.45}, "sites": [["Na", "4e", 0.1114, 0.0039, 0.37], ["Na", "4e", 0.3884, 0.5366, 0.6198], ["Si", "4e", 0.1395, 0.1965, 0.9488], ["Si", "4e", 0.4834, 0.679, 0.1764], ["O", "4e", 0.1364, 0.0739, 0.886], ["O", "4e", 0.2127, 0.727, 0.5734], ["O", "4e", 0.2211, 0.2035, 0.3586], ["O", "4e", 0.3748, 0.5531, 0.1345], ["O", "4e", 0.3945, 0.2088, 0.1377]], "relaxed_in": "r²SCAN", "starting_structure": "a measured one from the Crystallography Open Database"}, "ground_state": {"method": "r²SCAN", "program": "dft", "energy_above_hull_meV_per_atom": 6, "band_gap_eV": 5.21, "magnetic_order": "none"}, "notes_on_the_results": {"notes": ["Spin–orbit coupling doesn't change the gap in r²SCAN on this structure, and so is taken not to change HSE06's.", "The remaining notes are on the crystal's structure and ground state.", "The crystal lies 6 meV per atom above another structure of this formula, a measured one (COD 9011085) in space group P2_1/c too but with its atoms arranged differently."], "on_the_method": {"known_error": "In our tests on 19 crystals other than halides to which it gave over 6 eV, HSE06 missed the measured gap, mostly an edge of absorption, by 0.65 eV on average, and was usually too narrow."}}, "run_times": {"this_property": ["HSE06 single point with band energies (36 atoms, 12 k-points, bands at 5 k-points): 24 s on 16 vCPUs (AMD EPYC).", "r²SCAN+SOC single point with band energies (36 atoms, 24 k-points, with a search for the band edges over many further k-points): 21 s on 16 vCPUs (AMD EPYC).", "Together these used 12 vCPU-minutes.", "Of these, the runs added for a study of the band edges with spin–orbit coupling (methods run: r²SCAN+SOC) used 5.6 vCPU-minutes.", "A calculation may also rest on runs that weren't added for it."]}}